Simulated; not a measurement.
{"formula": "CsCd4As3", "space_group": "P4/mmm", "property": "surface energy and band edges", "of": {"face": "(0 0 1)", "termination": "half a plane of Cs, with As at 2.14 Å beneath it as cut"}, "method": {"name": "r²SCAN+rVV10 on a slab, with HSE06 for the band edges that are marked so", "program": "dft", "known_error": "In our tests on ten faces, ionisation energies were on average 0.4 eV off in HSE06 and 0.8 in r²SCAN, and up to 1.1 and 1.7 too low (MgO), and seven faces' affinities 0.3 and 0.4 eV off on average, and up to 0.9 and 1.2; the surface energy is untested."}, "notes": ["The cut leaves half of one plane on each side, and a face that ends in a whole plane can have very different values.", "The cut breaks 19.8 Cs–As (3.83 Å) bonds per nm², for the two new faces together.", "The slab is bare and stoichiometric. A learned potential (PET-OMat) chose its cut and starting positions, from which r²SCAN+rVV10 relaxed it, with its middle held. A reconstruction may have been missed."], "caution": "The crystal's structure or ground state is in some doubt; see the notes after the results.", "values": {"surface_energy_J_per_m2": 0.34, "ionisation_energy_eV": 2.0, "electron_affinity_eV": 1.39, "ionisation_energy_hse06_eV": 2.12, "electron_affinity_hse06_eV": 1.28, "gap_at_face_eV": 0.61, "tensile_surface_stress_averaged_over_directions_N_per_m": -0.1, "outer_atoms_move_out_from_slab_middle_A": {"Cs": -0.4}}, "structure": {"cell": {"a": 4.498, "c": 10.788}, "sites": [["Cs", "1a", 0, 0, 0], ["Cd", "4i", 0, 0.5, 0.3365], ["As", "1b", 0, 0, 0.5], ["As", "2h", 0.5, 0.5, 0.1981]], "relaxed_in": "r²SCAN+rVV10", "starting_structure": "a measured one from the Crystallography Open Database", "slab": {"atoms": 32, "thickness_A": 21.6, "surface_cell": {"a": 6.36, "b": 6.36, "gamma": 90.0}}}, "ground_state": {"method": "r²SCAN+rVV10", "program": "dft", "energy_above_hull_meV_per_atom": 0, "magnetic_order": "none"}, "notes_on_the_results": {"notes": ["The remaining notes are on the crystal's structure and ground state.", "An estimate puts this formula's other structure higher. It rests on a stored DFT result in the DFT code's r²SCAN, shifted by a fit to the scale of the DFT code's r²SCAN+rVV10. Only the shift depends on a structure that a learned potential relaxed.", "At its size, the gap in r²SCAN+rVV10 is typically 20 to 40% too narrow, by our tests, and can be under half the real one."]}, "run_times": {"this_property": ["The learned potential PET-OMat, first guess at the structure, which DFT may not use (8 atoms): 9 s on 4 vCPUs (AMD EPYC).", "The learned potential PET-OMat, screening and relaxations of candidate slabs, 3 runs (at most 128 atoms): from 50 s (1 face) to 4.1 min (13 faces) on 16 vCPUs (AMD EPYC), summing to 6.7 min.", "r²SCAN+rVV10 relaxation in a fixed cell, 6 runs (cell with vacuum): from 9 s (16 atoms, 16 k-points, 5 steps) to 2.1 min (80 atoms, 6 k-points, 6 steps) on 16 vCPUs (AMD EPYC), summing to 5.0 min.", "r²SCAN+rVV10 single point, 5 runs: from 15 s (16 atoms, 100 k-points) to 33 s (16 atoms, 25 k-points, cell with vacuum) on 4 vCPUs, summing to 1.8 min.", "r²SCAN+rVV10 single point, 7 runs (cell with vacuum): from 18 s (32 atoms, 25 k-points) to 94 s (80 atoms, 12 k-points) on 16 vCPUs, summing to 4.6 min.", "r²SCAN+rVV10 single point with band energies, 3 runs (cell with vacuum): from 26 s (32 atoms, 25 k-points, bands at 10 k-points) to 3.7 min (80 atoms, 12 k-points, bands at 14 k-points) on 16 vCPUs (AMD EPYC), summing to 5.2 min.", "r²SCAN+rVV10 single point with band energies, 2 runs (8 atoms, bands at 1 k-point): 9 s (72 k-points) and 10 s (147 k-points) on 4 vCPUs (Intel Xeon).", "HSE06 single point with band energies (8 atoms, 72 k-points, bands at 1 k-point): 30 s on 16 vCPUs (AMD EPYC).", "HSE06 single point, 3 runs (cell with vacuum): from 28 s (16 atoms, 9 k-points) to 3.2 min (48 atoms, 4 k-points) on 16 vCPUs, summing to 6.2 min.", "Together these used 7.7 vCPU-hours.", "These runs were for 3 cuts of its faces together."]}}